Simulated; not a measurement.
{"fragment": "CO", "formula": "CO", "face": "C54-TiSi₂(131)", "about": "Part of a network of reactions for the thermal atomic layer deposition of TiSi2 on itself. The slab was cut from the crystal at rev-vdW-DF2's lattice (a = 4.805, b = 8.267, c = 8.541 Å), and is 7.5 Å thick, with its lowest 50% of atoms held and Si and Ti outermost. In rev-vdW-DF2 its surface energy is 10% above that of the lowest face that was tried, (111), at chemical potentials midway between those of the film's equilibria with its two neighbouring solids. In rev-vdW-DF2's tests of this slab with Cl, CO and an adatom, a finer k-mesh than the energies' moved an energy of adsorption by up to 0.01 eV (0.8%), a wider cell (where the site was the same) by 0.008 eV (0.5%), and more held layers by 0.01 eV (0.7%), where the percentages are of those energies' mean size. By rev-vdW-DF2's static energies this ending would take up more Si even at the film's Si-poor limit, so a lone fragment here binds to a face that would probably be partly covered. The film is taken to be this form of the crystal, though it may grow in another, or be amorphous.", "method": "Plane-wave PAW DFT. rev-vdW-DF2 made the structures and vibrations, from starts that learned potentials proposed, and r²SCAN+rVV10, optB88-vdW and RPBE are single points on those structures. optB88-vdW is close kin to rev-vdW-DF2, so their agreement shows little, and RPBE has no dispersion, so it binds large fragments too weakly. A star marks what is adsorbed. Each fragment is alone in its cell on a clean face, where a film that grows is crowded and rough. Energies are electronic, with no zero-point energy unless they say so. The slab is Ti24Si48, with its lowest 36 atoms held, in a cell of 1.11 nm² by 22.5 Å, with a dipole correction. Its k-mesh is 2×2 shifted for structures and 3×3 shifted for energies, which are extrapolated from a Gaussian smearing of 0.2 eV. Each energy had a search for lower electronic states. rev-vdW-DF2's also tested for a magnet, and the other methods have spin only where it found one. Free molecules and solids were relaxed in rev-vdW-DF2 too, in cells and meshes of their own, and each method has one cutoff for them and the slab. Atoms count as bonded within 1.22 times the sum of their covalent radii plus 0.1 Å, and hollows of different stacking aren't told apart. Wavenumbers are with the slab held still, so by the reduced mass the stretch of a bond to one of its atoms is too low, by up to about half where that atom is much the lighter.", "search": "The learned potential PET-MAD relaxed 40 starts, which were made by docking it at random sites. It then tried 16 changes to the lowest. Another learned potential relaxed 48 more starts. DFT relaxed 2 of the proposed structures.", "known_errors": ["Against 9 binding energies of H, O and small molecules on Ru, Rh and Ir, derived from measurements, the mean absolute error was 0.33 eV (29% of the mean size) in rev-vdW-DF2, 0.49 (43%) in r²SCAN+rVV10, 0.33 (29%) in optB88-vdW and 0.29 (25%) in RPBE. In rev-vdW-DF2, all of them were too strong. RPBE's error is mostly that of NH₃ and two alkanes, which it binds too weakly or not at all. In rev-vdW-DF2, 7 differences between them of over 0.2 eV (0.61 on average) were 25% off, and 100% had the right sign. So rev-vdW-DF2 missed our pass mark (0.2 eV and 25%, with differences under 50% off and 85% right in sign). Trends between faces are barely tested. No measured case had a halogen, a precursor or a large ligand, or was on Mo or a compound.", "A random 75 early fragments were searched again, about three times as hard and from another seed. In rev-vdW-DF2 that found a state over 0.1 eV lower (3% of a mean formation energy) in 6 of them, by at most 0.8 eV. The larger ones among them had had about 50 to 65 starts on PET-MAD, where later ones have 112."], "first_starts_that_became_something_else_on_PET-MAD": {"C* + O*": 1}, "adsorption_energy_eV": {"reaction": "CO(g) → CO*", "rev-vdW-DF2": -1.86, "r²SCAN+rVV10": -1.93, "optB88-vdW": -1.81, "RPBE": -1.23, "range": "0.70 eV, 41% of their mean size (0.12 eV without RPBE)", "signs": "agree"}, "formation_energy_eV": {"reaction": "CH4(g) + H2O(g) → CO* + 3 H2(g)", "rev-vdW-DF2": 0.89, "r²SCAN+rVV10": 1.14, "optB88-vdW": 0.82, "RPBE": 1.49, "range": "0.67 eV, 62% of their mean size (0.32 eV without RPBE)", "signs": "agree"}, "desorption": {"about": "Whole, by detailed balance with an ideal gas, assuming that every collision sticks with no barrier, on 15 sites a nm². It may react sooner. The adsorbate's atoms vibrate harmonically on a rigid slab, with imaginary modes and those under 50 cm⁻¹ raised to that, which understates the entropy of what is loosely bound.", "°C": [200, 300, 400], "rev-vdW-DF2_zero_point_change_on_adsorbing_eV": 0.06, "free_energy_of_adsorption_at_10_Pa_eV": {"rev-vdW-DF2": [-0.64, -0.39, -0.15], "r²SCAN+rVV10": [-0.71, -0.47, -0.22], "optB88-vdW": [-0.59, -0.35, -0.1], "RPBE": [-0.01, 0.23, 0.48]}, "log10_rate_constant_per_s": {"rev-vdW-DF2": [-2.7, 0.7, 3.0], "r²SCAN+rVV10": [-3.4, 0.0, 2.5], "optB88-vdW": [-2.1, 1.1, 3.4], "RPBE": [4.0, 6.2, 7.7], "range": [7.4, 6.2, 5.2], "range_without_RPBE": [1.3, 1.1, 0.9]}}, "in_rev-vdW-DF2": {"bonded": "C to 1 Si and 2 Ti; O to 1 Ti", "bonds_to_the_slab_Å": {"C1–Ti(s)": [1.98, 2.21], "C1–Si(s)": [2.25], "O2–Ti(s)": [2.03]}, "own_bonds_Å": {"C1–O2": 1.26}, "bader_charge_e": -1.08, "bader_charges_e": {"C1": 0.06, "O2": -1.14}, "work_function_eV": {"clean": 4.38, "with_it": 4.69}, "d_band_centre_of_the_bonded_atoms_when_clean_eV": 1.09, "largest_move_of_a_slab_atom_Å": 0.2, "wavenumbers_cm-1": "114 287 355 442 511 1388", "poses_and_their_eV_above_it_on_the_structures_mesh": [["C to 1 Si and 2 Ti; O to 1 Ti", 0.0], ["C to 1 Ti", 0.42]], "structure_Å": "C1 0.00 0.00 1.07; O2 -0.39 0.93 1.83; Ti(s) 0.12 -1.14 -0.54; Ti(s) -0.87 1.75 0.04; Si(s) 1.89 0.53 -0.02"}, "run_times": ["a search for a fragment's poses with the learned potential PET-MAD (74 atoms): 202 s on 16 vCPUs (AMD EPYC).", "relaxations with a learned potential, and not DFT (74 atoms): 6 s on one shared H100.", "rev-vdW-DF2 relaxation of a slab, 3 runs (72 to 74 atoms): 31 to 62 s each on 16 vCPUs (AMD EPYC, Intel Xeon).", "rev-vdW-DF2 single point on a slab, with a search for lower electronic states, 3 runs (72 to 74 atoms): 17 to 247 s each on 16 vCPUs (AMD EPYC, Intel Xeon).", "r²SCAN+rVV10 single point on a slab, with a search for lower electronic states, 2 runs (72 to 74 atoms): 86 to 97 s each on 16 vCPUs (AMD EPYC).", "optB88-vdW single point on a slab, with a search for lower electronic states, 2 runs (72 to 74 atoms): 41 to 67 s each on 16 vCPUs (AMD EPYC, Intel Xeon).", "RPBE single point on a slab, with a search for lower electronic states, 2 runs (72 to 74 atoms): 34 to 38 s each on 16 vCPUs (AMD EPYC, Intel Xeon).", "rev-vdW-DF2 force constants of an adsorbate by finite differences in the DFT code (74 atoms): 112 s on 16 vCPUs (AMD EPYC)."]}